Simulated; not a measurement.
{"material": "amorphous Si₅₄Mg₄₀B₆ oxide", "nominal_atomic_percent": {"B": 2.33, "Mg": 15.56, "O": 61.09, "Si": 21.01}, "how_its_cells_were_made": "The learned potential PET-MAD-S 1.6 cooled 6 melts of about 99 atoms (starting temperature 4100 to 4500 K) at 110 to 120 K/ps, with its pressure corrected to DFT's, to 45% of their starting temperature, and then to 300 K in a few ps. VASP, in r²SCAN+rVV10 without spin, then relaxed each glass's atoms and volume at 0 K. Springs kept the hot anions from pairing. So fast a quench leaves more disorder than a real glass has, and the composition may really crystallise or unmix.", "cell": "Number 5 of 6. One cell's values scatter about the glass's.", "atoms_in_the_cell": {"B": 4, "Mg": 15, "O": 61, "Si": 20}, "structure": {"method": "A learned potential's quench, last relaxed in r²SCAN+rVV10 by our DFT code.", "cubic_cell_side_angstrom": 10.806, "positions_angstrom": {"B": [[1.68, 6.32, 9.55], [3.73, 7.22, 6.43], [1.59, 1.67, 4.53], [9.03, 7.95, 1.42]], "Mg": [[10.31, 8.73, 3.46], [2.43, 6.9, 3.96], [10.47, 5.77, 2.16], [5.8, 10.18, 8.87], [7.92, 9.79, 3.77], [5.5, 4.82, 10.7], [1.11, 8.66, 0.81], [0.04, 3.01, 0.77], [7.55, 5.93, 8.4], [7.9, 4.25, 4.26], [9.07, 1.65, 3.71], [5.36, 4.77, 5.67], [2.3, 3.32, 9.71], [0.32, 0.77, 10.23], [2.15, 4.87, 6.87]], "O": [[1.73, 5.82, 2.5], [3.81, 10.23, 8.83], [0.18, 3.01, 9.64], [3.27, 8.2, 7.25], [9.18, 5.1, 8.95], [7.59, 7.47, 6.79], [5.11, 0.92, 5.36], [7.09, 0.4, 1.12], [6.3, 8.64, 4.6], [7.4, 1.01, 6.7], [5.09, 7.04, 6.23], [3.84, 9.52, 4.44], [9.48, 3.05, 5.06], [9.59, 10.74, 2.86], [8.08, 3.04, 2.74], [9.16, 8.98, 5.22], [2.91, 10.77, 6.45], [2.65, 9.61, 0.26], [7.27, 0.74, 9.35], [6.09, 7.28, 1.65], [6.13, 4.87, 7.63], [2.92, 6.35, 5.8], [0.7, 4.88, 5.24], [1.27, 9.69, 8.02], [0.04, 3.75, 7.31], [1.06, 9.64, 2.6], [1.39, 2.52, 5.58], [5.4, 9.74, 2.4], [9.9, 6.63, 6.36], [2.2, 6.48, 0.05], [6.7, 4.94, 1.48], [4.69, 0.45, 0.17], [7.29, 2.92, 0.17], [1.94, 3.93, 0.75], [6.33, 6.51, 9.9], [3.9, 3.91, 6.86], [0.49, 1.31, 3.84], [7.41, 0.78, 4.2], [6.02, 5.39, 3.89], [2.81, 1.17, 4.18], [5.82, 2.37, 8.15], [8.48, 8.39, 2.55], [4.33, 7.27, 3.28], [2.3, 1.28, 9.87], [10.37, 7.57, 1.46], [9.66, 8.68, 7.92], [9.4, 5.64, 3.88], [9.46, 4.42, 1.12], [1.94, 5.24, 8.79], [9.38, 1.41, 0.12], [6.56, 3.15, 5.3], [4.22, 5.33, 1.51], [0.75, 1.24, 1.32], [8.67, 2.66, 8.29], [0.86, 7.35, 9.13], [0.58, 7.35, 4.32], [6.06, 9.11, 10.65], [5.9, 9.44, 7.16], [4.3, 3.92, 9.52], [10.75, 9.61, 10.21], [8.32, 7.77, 0.24]], "Si": [[5.52, 5.96, 2.46], [3.22, 0.04, 10.3], [2.82, 9.7, 7.63], [7.34, 1.82, 8.07], [7.83, 1.35, 0.02], [4.99, 3.79, 8.06], [6.22, 8.23, 6.24], [0.04, 3.43, 5.74], [4.97, 8.73, 3.6], [3.73, 0.21, 5.09], [6.71, 7.6, 0.2], [6.61, 1.53, 5.35], [2.55, 5.34, 1.21], [7.95, 3.86, 1.39], [0.19, 8.8, 8.86], [5.75, 10.33, 0.96], [9.89, 3.71, 8.66], [0.35, 0.27, 2.52], [9.14, 8.06, 6.52], [10.5, 6.16, 4.93]]}}, "density": {"method": "The volume that VASP's r²SCAN+rVV10 gave after the learned potential's quench.", "known_error": "It was 4% from the measured density (root mean square) in 45 oxide glasses and dense films.", "g_per_cm3": 2.56}, "thermal_conductivity": {"method": "Calculated by the harmonic theory of Allen and Feldman, in r²SCAN+rVV10 without spin, by our plane-wave PAW DFT code. That relaxed the cell's atoms again at its volume, to 0.003 eV/Å, and found its force constants by perturbation theory, at 500 eV and Γ. They were interpolated to 4×4×4 wavevectors, with the long-ranged forces of the Born charges. A mode's diffusivity sums its couplings to the others by the heat flux, and we gave that sum's delta function a Gaussian's standard deviation of 1.5 meV, which is four spacings of the lower half of the modes. The modes have Bose–Einstein statistics, and the structure is frozen at every temperature. Anharmonicity, the long free paths of sound waves, any electrons' heat and a film's interfaces are left out.", "known_error": "It usually reads low, and it failed its check on films. For about 55 bulk oxide glasses at room temperature, it gave a median 0.8 of the measured value, and 0.65 to 1.1 for eight in ten. About a quarter of those were measured as diffusivities, which we multiplied by our own heat capacities. For 19 oxide and nitride films the median was 0.8 too, but that range was 0.5 to 1.6, and it predicted the changes between one laboratory's films no better than assuming none. In–Zn and In–Ga–Zn oxides read 0.45 to 0.75, and no oxide of Hf or Zr could be checked. Other temperatures are nearly unchecked, and the cold values can be much lower still, as Si₃N₄'s was at 100 K.", "at_300_k_w_per_m_k": 0.961, "along_x_y_and_z_at_300_k_w_per_m_k": [1.07, 0.821, 0.992], "by_temperature_w_per_m_k": {"100 K": 0.468, "150 K": 0.666, "200 K": 0.801, "250 K": 0.894, "300 K": 0.961, "400 K": 1.05, "500 K": 1.1, "600 K": 1.13}}, "dielectric_response": {"method": "Perturbation theory in r²SCAN+rVV10 by our DFT code, on a shifted 2×2×2 mesh, with the ions' part from the harmonic modes at Γ. One soft mode can dominate that part in a cell.", "known_error": "These weren't themselves checked against measurements. In 356 oxide cells both constants were a median 2% above those of a method in VASP, whose static constant erred by about 25% against measured oxides. That one was 1.6 to 1.8 times too high for five of nine films with much La or Zr, and only 0.4 to 0.6 of the four highest measured constants, those of Nb₂O₅, SrTa₂O₆, LaLuO₃ and a bismuth borate.", "electronic_dielectric_constant": 2.43, "static_dielectric_constant": 5.95, "mean_born_charges_e": {"B": 2.12, "Mg": 2.03, "O": -1.66, "Si": 3.13}}, "run_times": ["r²SCAN+rVV10 relaxation, perturbation theory with a field and Allen–Feldman sums in our DFT code (100 atoms): 371 s on 16 vCPUs (AMD EPYC)."]}